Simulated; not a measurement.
{"formula": "(H3O)(HF)F", "space_group": "P2_1/c", "property": "effective masses", "method": {"name": "r²SCAN+rVV10 without spin–orbit coupling or phonons, as the bare bands' conductivity masses, averaged over each edge's carriers at 300 K", "program": "The DFT code and BoltzTraP2 26.3.1"}, "notes": ["A carrier's mass is the harmonic mean over directions.", "The distance to the next band is the least at one k-point, among the states within 0.1 eV of the edge.", "Coordinates of k are in the reciprocal axes of the conventional cell.", "The remaining notes are on the crystal's structure and ground state.", "In a crystal of molecules, the gap in r²SCAN+rVV10 was typically 35 to 45% narrower than by G₀W₀ in our tests."], "caution": "Some of these results are doubtful; see the notes after them.", "structure": {"cell": {"a": 3.266, "b": 5.936, "c": 11.031, "beta": 97.35}, "sites": [["O", "4e", 0.0365, 0.1497, 0.3773], ["H", "4e", 0.111, 0.7054, 0.6544], ["H", "4e", 0.1769, 0.0793, 0.3092], ["H", "4e", 0.2403, 0.1864, 0.45], ["H", "4e", 0.4567, 0.1297, 0.1192], ["F", "4e", 0.3377, -0.0119, 0.2015], ["F", "4e", 0.4371, 0.7329, 0.4425]], "relaxed_in": "r²SCAN+rVV10", "starting_structure": "a measured one, of the deuterated compound, from the Crystallography Open Database"}, "values": {"electron_mass_mₑ": 0.56, "electron_masses_by_direction_mₑ": {"at 6° from the normal to the ab plane": 0.54, "along b": 0.57, "at 6° from a": 0.58}, "electron_density_of_states_mass_mₑ": 0.56, "effective_density_of_conduction_states_at_300_K_per_cm3": 1e+19, "conduction_bottom_at": "Γ", "distance_to_the_next_conduction_band_eV": 1.23, "hole_mass_mₑ": 6.0, "hole_masses_by_direction_mₑ": {"at 21° from [101]": 4.0, "along b": 5.2, "at 30° from a": 16}, "hole_density_of_states_mass_mₑ": 8.5, "effective_density_of_valence_states_at_300_K_per_cm3": 6.3e+20, "valence_top_at": "zone-boundary point k = (0.5, 0, 0)", "distance_to_the_next_valence_band_eV": 0.0}, "ground_state": {"method": "r²SCAN+rVV10", "program": "dft", "energy_above_hull_meV_per_atom": 0, "magnetic_order": "none"}, "notes_on_the_results": {"notes": ["The remaining notes are on the crystal's structure and ground state.", "Its volume ends 10% smaller than in the measured structure from which it began. The calculation leaves out thermal and zero-point expansion."], "on_the_method": {"known_error": "We have no test on crystals of molecules or on bands as narrow as its holes', whose masses depend strongly on the functional, and whose real carriers often hop as small polarons."}}, "run_times": {"this_property": ["r²SCAN+rVV10 single point with band energies, 6 runs (28 atoms, 48 k-points): from 4 s (bands at 21 k-points) to 23 s (bands at 320 k-points) on 16 vCPUs, summing to 58 s.", "BoltzTraP2, band interpolation and Boltzmann transport (28 atoms, 11 bands, 620 irreducible k-points): 39 s on 4 vCPUs (AMD EPYC).", "Together these used 18 vCPU-minutes."]}}